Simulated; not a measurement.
{"film": "amorphous SiO₂", "guest": "Zr", "charge": "+1", "method": "Plane-wave PAW DFT in our DFT code, at Γ, in fixed periodic cells with one added atom of the guest. Many starts were proposed by a learned potential, and r²SCAN found every structure here, with a cutoff of 330 eV, coarse grids and a held total spin. Energies are single points at those structures, with a free spin and the program's search for lower electronic states, in r²SCAN, r²SCAN+rVV10 and PBEsol at 570 eV, and in HSE06 and DD-PBE0 at 510 eV. (The cutoffs are smooth, and the program's warnings quote their upper ends, 10% higher.) Another method may prefer another site, spin or path than r²SCAN's. DD-PBE0 is PBE0 with 1/ε∞ of exact exchange, here 0.47. A full shell with a wide gap was tested for a magnetic state only in r²SCAN. There is no spin–orbit coupling, and no thermal or zero-point term. A cell's highest filled and lowest empty Kohn–Sham levels are given where they lie at the guest, shifted for its images, which can put them outside the gap.", "cells": "The film is modelled by 6 periodic cells, with no surface, which were chosen from 12 for a low energy, a wide gap and few dangling bonds. First the learned potential PET-MAD-S 1.6 quenched them from the melt at a median rate of about 80 K/ps, with springs to keep hot anions from pairing. r²SCAN, in an earlier build of our DFT code, then aged each by keeping whichever of over 100 local disturbances lowered it, and r²SCAN+rVV10 relaxed it to zero stress. This record uses 4 of them.", "check_against_measurements": "This missed its check. In SiO₂, r²SCAN's barriers of Na⁺ and Cu⁺ are 32% and 19% under those from transit times in thermal oxide: 0.66 eV (Stagg, Appl. Phys. Lett., 1977) and 0.93 ± 0.2 eV (Shacham-Diamand et al., J. Electrochem. Soc., 1993, where the charge is our assumption). Ag⁺'s and Cs⁺'s are 56% and 35% under measurements that may include an ion's injection or its release from a trap.", "known_errors": "Cells' barriers scatter by a median 21% of their mean. A missed chain leaves a barrier too high, and a missed site too low. Searched twice as hard from another seed, 11 barriers under 2.8 eV moved by a mean of 7% (37% at worst). Higher ones are usually too high: 11 moved by a mean of 12% (39% at worst), mostly downwards. The RPA, at r²SCAN's structures, differed from 113 full shells' barriers by a mean of 4%, and VASP's r²SCAN from 14 barriers by 1%. In cells four times as large, 9 barriers at charge +1 moved by a mean of 1.4%, and 3 other saddles weren't found again. Real films have rarer and deeper traps, and other defects, than a few small cells do.", "film_alone": {"atoms_in_a_cell": {"O": 72, "Si": 36}, "density_g_per_cm3": 2.24, "r²SCAN_permittivity_at_Γ_as_a_median_of_three_cells": {"static": 3.82, "optical": 2.14}, "gap_at_Γ_eV": {"r²SCAN": 6.39, "r²SCAN+rVV10": 6.27, "PBEsol": 5.66, "HSE06": 7.5, "DD-PBE0": 10.58}}, "definitions": "A cell's barrier is the highest top on the lowest chain of hops found that takes the guest from its lowest site to a site at least 10 Å away, and counts from the lowest site. The search, in r²SCAN, pulled the guest from the low sites in many directions, ran elastic bands between some of them, converged the saddles that mattered, and relaxed to both sides of each. The other methods were run only at the first site and r²SCAN's one or two highest tops, so they can miss their own highest. It's that atom's own barrier, with no field and no other defect. The charge is the whole cell's, and the barrier has no correction for its images. The film's strain energy is that of its atoms as they stand, with the guest taken away, over the untouched film. Its lasting change compares the last site with the first, each emptied and relaxed. Two of the film's atoms count as bonded up to 0.33 Å over their covalent radii's sum, unless both are Si, Ge, B or P and they share two or more N, O or C neighbours. A bond is listed as broken or made only if their distance also changes by over 0.5 Å, and a metal's contacts with metals, Si or Ge aren't listed.", "this_charge's_mean_energy_over_the_stablest_at_mid-gap_eV": {"r²SCAN": 0.0, "HSE06": 0.07}, "mean_barrier_eV": {"r²SCAN": 2.79, "r²SCAN+rVV10": 2.76, "PBEsol": 2.87, "HSE06": 2.9, "DD-PBE0": 2.91}, "methods_spread_percent_of_r²SCAN's": 5, "methods_agree_on_the_cells'_order": false, "rates": {"about": "log₁₀ of the rate a second of such a move, from each method's mean barrier, with an assumed prefactor of 10¹³ a second, no field, and the film and the charge unchanged. An error of 0.2 eV is 1.5 powers of ten at 400 °C.", "100 °C": {"r²SCAN": -24.7, "r²SCAN+rVV10": -24.3, "PBEsol": -25.8, "HSE06": -26.2, "DD-PBE0": -26.3, "r²SCAN's_slowest_and_fastest_cells": [-29.6, -14.9]}, "400 °C": {"r²SCAN": -7.9, "r²SCAN+rVV10": -7.7, "PBEsol": -8.5, "HSE06": -8.7, "DD-PBE0": -8.8, "r²SCAN's_slowest_and_fastest_cells": [-10.6, -2.4]}}, "by_cell": {"cell 1": {"search": "415 pulls (45 of them drawing together atoms of the film that had lost a bond) and 17 bands met 246 sites and 36 converged saddles, in 16,671 force calls, of which the last 4,340 gained little or nothing.", "barrier_eV": {"r²SCAN": 2.06, "r²SCAN+rVV10": 2.05, "PBEsol": 2.63, "HSE06": 2.3, "DD-PBE0": 2.31}, "r²SCAN": {"lowest_site": {"film's_bonds_changed": {"broken": {"Si–O": 1}}, "neighbours_Å": "O 1.91, O 2.15, O 2.26, O 2.32, O 2.37, O 2.79", "guest's_Bader_charge_e": 2.18, "cell's_moment_μB": 1.0, "guest's_Hirshfeld_moment_μB": 0.81, "highest_filled_level": {"over_the_film's_valence_edge_eV": 3.08, "share_on_the_guest": 0.72}, "lowest_empty_level": {"over_the_film's_valence_edge_eV": 4.57, "share_on_the_guest": 0.66}, "film's_strain_energy_eV": 8.74, "atoms_within_3.6_Å_of_the_guest_xyz": "O -1.54 -0.08 -1.12; O 0.66 1.63 1.25; O 1.00 -1.99 -0.38; O 1.30 1.55 -1.14; O 2.32 -0.06 0.47; O -1.57 -1.48 1.76; Si 2.25 1.74 0.36; Si 2.62 -1.41 -0.35; O -0.29 0.18 3.23; Si 0.44 1.58 2.88; Si -3.14 -0.35 -1.11; Si 0.55 -3.19 -1.47"}, "highest_top": {"distance_from_the_lowest_site_Å": 3.5, "film's_bonds_changed_since_then": {"made": {"Si–O": 1}}, "neighbours_Å": "O 2.32, O 2.40, O 2.54, O 2.57, O 2.59", "guest's_Bader_charge_e": 1.28, "cell's_moment_μB": 3.0, "guest's_Hirshfeld_moment_μB": 2.06, "highest_filled_level": {"over_the_film's_valence_edge_eV": 3.79, "share_on_the_guest": 0.76}, "film's_strain_energy_eV": 2.02, "atoms_within_3.6_Å_of_the_guest_xyz": "O -1.05 -2.00 -0.50; O 0.90 1.39 -1.73; O -1.59 -0.08 -1.97; O 1.45 -0.51 2.05; O -1.03 -0.80 2.24; Si -2.41 -1.00 -0.80; O 3.02 -0.45 0.05; Si 0.35 2.84 -1.19; O 1.07 2.98 0.25; O -1.25 2.79 -0.89; Si 0.28 -0.61 3.22; O -3.22 -0.99 0.64; Si -2.68 -0.70 2.14; Si 3.05 -0.73 1.64; Si 1.65 0.69 -3.06"}, "hops": [{"top_eV": 1.14, "top_is": "the highest point of a pull or a band, as no saddle converged", "neighbours_at_the_top_Å": "O 1.92, O 2.06, O 2.09, O 2.16, O 2.41", "next_site_eV": 0.45, "neighbours_there_Å": "O 1.91, O 1.92, O 2.11, O 2.19, O 2.33", "guest_moves_Å": 0.7, "film's_largest_move_Å": 1.2}, {"top_eV": 1.54, "neighbours_at_the_top_Å": "O 1.90, O 1.95, O 2.06, O 2.14, O 2.22", "next_site_eV": 0.5, "neighbours_there_Å": "O 1.98, O 2.04, O 2.19, O 2.21, O 2.25", "guest_moves_Å": 0.5, "film's_largest_move_Å": 2.8, "lesser_sites_passed": 2}, {"top_eV": 1.17, "neighbours_at_the_top_Å": "O 1.97, O 2.00, O 2.23, O 2.23, O 2.25", "next_site_eV": 0.38, "neighbours_there_Å": "O 1.87, O 2.01, O 2.09, O 2.19, O 2.25", "guest_moves_Å": 0.4, "film's_largest_move_Å": 1.5, "lesser_sites_passed": 1}, {"top_eV": 1.69, "neighbours_at_the_top_Å": "O 1.95, O 1.97, O 2.08, O 2.45, O 2.59", "next_site_eV": 0.21, "neighbours_there_Å": "O 1.92, O 2.13, O 2.14, O 2.45, O 2.49", "guest_moves_Å": 2.2, "film's_largest_move_Å": 0.9}, {"top_eV": 2.06, "neighbours_at_the_top_Å": "O 2.32, O 2.40, O 2.54, O 2.57, O 2.59", "next_site_eV": 1.5, "neighbours_there_Å": "O 2.36, O 2.37, O 2.42, O 2.46", "guest_moves_Å": 3.3, "film's_largest_move_Å": 1.6, "lesser_sites_passed": 7}, {"top_eV": 1.87, "neighbours_at_the_top_Å": "O 2.43, O 2.61, O 2.72", "next_site_eV": 1.34, "neighbours_there_Å": "O 1.94, O 2.29, O 2.49, Si 2.56, O 2.81", "guest_moves_Å": 6.9, "film's_largest_move_Å": 1.2, "lesser_sites_passed": 14}], "film's_bonds_changed_at_the_end": {"broken": {"Si–O": 1}, "made": {"Si–O": 1}}, "lasting_change_in_the_film_eV": 0.0}}, "cell 2": {"search": "15 paths that a learned potential proposed, 967 pulls (96 of them drawing together atoms of the film that had lost a bond) and 29 bands met 338 sites and 88 converged saddles, in 32,180 force calls, of which the last 7,251 gained little or nothing. It had gone on from a lower site that was found after it first ended.", "barrier_eV": {"r²SCAN": 3.14, "r²SCAN+rVV10": 3.13, "PBEsol": 3.13, "HSE06": 3.15, "DD-PBE0": 3.12}, "r²SCAN": {"lowest_site": {"film's_bonds_changed": {"broken": {"Si–O": 4}, "made": {"Si–O": 1, "Si–Si": 1}}, "neighbours_Å": "O 1.90, O 1.93, O 1.95, O 2.22, O 2.35", "guest's_Bader_charge_e": 2.68, "cell's_moment_μB": 1.0, "guest's_Hirshfeld_moment_μB": 0.01, "highest_filled_level": {"over_the_film's_valence_edge_eV": 1.62, "share_on_the_guest": 0.0}, "lowest_empty_level": {"over_the_film's_valence_edge_eV": 3.78, "share_on_the_guest": 0.02}, "film's_strain_energy_eV": 14.63, "atoms_within_3.6_Å_of_the_guest_xyz": "O 1.16 0.22 1.48; O -1.14 -1.53 0.30; O 1.08 -0.15 -1.61; O -1.83 1.21 0.34; O 0.21 2.31 -0.39; Si -1.35 2.73 -0.12; Si 0.61 -0.29 -3.16; Si 1.43 0.62 3.02; O 2.81 1.91 0.18; Si -2.01 -2.80 -0.16; Si 1.74 3.00 -0.29; O -0.34 -1.60 -3.19"}, "highest_top": {"distance_from_the_lowest_site_Å": 8.4, "film's_bonds_changed_since_then": {"broken": {"Si–O": 1, "Si–Si": 1}, "made": {"Si–O": 4}}, "neighbours_Å": "O 2.26, O 2.40, O 2.45, O 2.49, O 2.69, O 2.88", "guest's_Bader_charge_e": 1.33, "cell's_moment_μB": 1.0, "guest's_Hirshfeld_moment_μB": 0.96, "highest_filled_level": {"over_the_film's_valence_edge_eV": 3.39, "share_on_the_guest": 0.44}, "lowest_empty_level": {"over_the_film's_valence_edge_eV": 4.66, "share_on_the_guest": 0.61}, "film's_strain_energy_eV": 2.14, "atoms_within_3.6_Å_of_the_guest_xyz": "O 0.90 1.77 1.07; O 0.60 -1.02 2.09; O -1.81 -0.75 1.46; O -1.22 -2.07 -0.65; O 2.31 1.11 -0.80; O -0.66 2.10 -1.85; Si -0.80 -0.43 2.75; Si 1.60 -2.14 1.14; Si -2.11 -2.20 0.74; Si 2.31 2.22 0.39; Si 0.06 -2.96 -1.30; O -0.68 1.18 2.97; O 1.09 -3.19 -0.06; Si 0.04 2.47 2.29; O -0.05 0.16 -3.40; O 0.50 -2.18 -2.64; O 3.07 -1.55 0.75"}, "hops": [{"top_eV": 2.84, "neighbours_at_the_top_Å": "O 1.91, O 2.19, O 2.43, O 2.46, Si 2.52", "next_site_eV": 2.05, "neighbours_there_Å": "O 1.91, O 2.35, O 2.42, O 2.47, Si 2.53", "guest_moves_Å": 2.4, "film's_largest_move_Å": 3.7, "lesser_sites_passed": 3}, {"top_eV": 2.82, "neighbours_at_the_top_Å": "O 2.34, O 2.58, O 2.74, O 2.82", "next_site_eV": 2.27, "neighbours_there_Å": "O 2.35, O 2.38, O 2.38, O 2.41", "guest_moves_Å": 3.9, "film's_largest_move_Å": 0.9, "lesser_sites_passed": 2}, {"top_eV": 2.84, "neighbours_at_the_top_Å": "O 2.40, O 2.44, O 2.67, O 2.78", "next_site_eV": 2.3, "neighbours_there_Å": "O 2.29, O 2.40, O 2.45, O 2.51", "guest_moves_Å": 3.8, "film's_largest_move_Å": 0.7, "lesser_sites_passed": 3}, {"top_eV": 3.14, "neighbours_at_the_top_Å": "O 2.26, O 2.40, O 2.45, O 2.49, O 2.69, O 2.88", "next_site_eV": 0.63, "neighbours_there_Å": "O 1.93, O 2.31, O 2.42, O 2.43, Si 2.77", "guest_moves_Å": 5.0, "film's_largest_move_Å": 1.3, "lesser_sites_passed": 2}, {"top_eV": 1.86, "top_is": "the highest point of a pull or a band, as no saddle converged", "neighbours_at_the_top_Å": "O 1.88, O 2.33, O 2.36, Si 2.62", "next_site_eV": 0.36, "neighbours_there_Å": "O 1.96, O 1.96, O 2.32, O 2.66, Si 2.71", "guest_moves_Å": 2.6, "film's_largest_move_Å": 1.3, "lesser_sites_passed": 2}, {"top_eV": 2.03, "neighbours_at_the_top_Å": "O 1.86, O 2.29, O 2.33, Si 2.66", "next_site_eV": 1.2, "neighbours_there_Å": "O 1.94, O 2.46, O 2.58, O 2.58, Si 2.64", "guest_moves_Å": 2.5, "film's_largest_move_Å": 1.4}], "film's_bonds_changed_at_the_end": {"broken": {"Si–O": 2, "Si–Si": 1}, "made": {"Si–O": 4}}, "lasting_change_in_the_film_eV": -12.48}}, "cell 3": {"search": "5 paths that a learned potential proposed, 495 pulls (62 of them drawing together atoms of the film that had lost a bond) and 18 bands met 256 sites and 31 converged saddles, in 18,767 force calls, of which the last 7,447 gained little or nothing.", "barrier_eV": {"r²SCAN": 3.15, "r²SCAN+rVV10": 3.09, "PBEsol": 3.0, "HSE06": 3.25, "DD-PBE0": 3.15}, "r²SCAN": {"lowest_site": {"film's_bonds_changed": {"broken": {"Si–O": 2}}, "neighbours_Å": "O 1.93, O 1.94, O 2.34, O 2.36, Si 2.70, O 2.97", "guest's_Bader_charge_e": 2.25, "cell's_moment_μB": 1.0, "guest's_Hirshfeld_moment_μB": 0.36, "highest_filled_level": {"over_the_film's_valence_edge_eV": 2.41, "share_on_the_guest": 0.32}, "lowest_empty_level": {"over_the_film's_valence_edge_eV": 3.9, "share_on_the_guest": 0.39}, "film's_strain_energy_eV": 9.9, "atoms_within_3.6_Å_of_the_guest_xyz": "O -0.73 -1.31 1.22; O 1.86 -0.45 -0.26; O -0.55 0.69 -2.17; O 0.14 2.31 -0.50; Si 0.28 1.59 2.16; O -2.66 -0.46 -1.24; Si -0.37 2.36 -2.06; Si -1.92 -0.13 -2.66; Si 2.82 -1.77 -0.12; Si 1.48 3.07 0.18; Si -1.49 -1.82 2.56; O 1.34 2.78 1.75"}, "highest_top": {"distance_from_the_lowest_site_Å": 9.9, "film's_bonds_changed_since_then": {"broken": {"Si–O": 2}, "made": {"Si–O": 2}}, "neighbours_Å": "O 1.76, O 2.26, O 2.26, O 2.40, O 2.52", "guest's_Bader_charge_e": 1.95, "cell's_moment_μB": 1.0, "guest's_Hirshfeld_moment_μB": 0.84, "highest_filled_level": {"over_the_film's_valence_edge_eV": 2.91, "share_on_the_guest": 0.72}, "lowest_empty_level": {"over_the_film's_valence_edge_eV": 4.55, "share_on_the_guest": 0.75}, "film's_strain_energy_eV": 10.32, "atoms_within_3.6_Å_of_the_guest_xyz": "O 0.79 -0.36 1.53; O 1.71 1.46 -0.07; O -1.34 -1.71 0.61; O 0.37 0.25 -2.36; O -1.65 -0.87 -1.69; Si -2.24 -2.06 -0.76; O -0.05 3.12 -1.00; Si -1.05 -0.28 -3.09; Si 2.96 1.21 1.03; Si 1.54 2.81 -1.04; Si -1.77 -1.82 2.25"}, "hops": [{"top_eV": 1.36, "neighbours_at_the_top_Å": "O 1.92, O 2.32, O 2.37, O 2.40, Si 2.60", "next_site_eV": 1.04, "neighbours_there_Å": "O 1.90, O 2.28, O 2.48, O 2.50, Si 2.63", "guest_moves_Å": 1.6, "film's_largest_move_Å": 1.7, "lesser_sites_passed": 1}, {"top_eV": 2.45, "neighbours_at_the_top_Å": "O 2.07, O 2.10, O 2.39, Si 2.44, O 2.61, O 2.65", "next_site_eV": 1.2, "neighbours_there_Å": "O 1.91, O 2.17, O 2.39, O 2.44", "guest_moves_Å": 3.4, "film's_largest_move_Å": 1.4, "lesser_sites_passed": 2}, {"top_eV": 2.63, "top_is": "the highest point of a pull or a band, as no saddle converged", "neighbours_at_the_top_Å": "O 1.95, O 2.35, O 2.54, O 2.78", "next_site_eV": 1.65, "neighbours_there_Å": "O 1.86, O 2.30, O 2.37, O 2.44, O 2.58, O 2.62", "guest_moves_Å": 3.3, "film's_largest_move_Å": 1.4}, {"top_eV": 2.71, "neighbours_at_the_top_Å": "O 1.78, O 2.39, O 2.42, O 2.49", "next_site_eV": 1.92, "neighbours_there_Å": "O 1.74, O 2.44, O 2.48, O 2.49, O 2.62, O 2.74", "guest_moves_Å": 5.6, "film's_largest_move_Å": 4.0, "lesser_sites_passed": 3}, {"top_eV": 2.73, "neighbours_at_the_top_Å": "O 1.74, O 2.48, O 2.49, O 2.65, O 2.99", "next_site_eV": 2.11, "neighbours_there_Å": "O 1.74, O 2.32, O 2.41, O 2.47, O 2.50", "guest_moves_Å": 2.0, "film's_largest_move_Å": 0.5}, {"top_eV": 3.15, "neighbours_at_the_top_Å": "O 1.76, O 2.26, O 2.26, O 2.40, O 2.52", "next_site_eV": 2.07, "neighbours_there_Å": "O 1.82, O 2.37, O 2.42, O 2.43, O 2.45, O 2.52", "guest_moves_Å": 2.5, "film's_largest_move_Å": 5.5}], "film's_bonds_changed_at_the_end": {"broken": {"Si–O": 2}, "made": {"Si–O": 3}}, "lasting_change_in_the_film_eV": 7.06}}, "cell 4": {"search": "11 paths that a learned potential proposed, 1092 pulls (156 of them drawing together atoms of the film that had lost a bond) and 31 bands met 431 sites and 86 converged saddles, in 39,612 force calls, of which the last 4,030 gained little or nothing. It had gone on from a lower site that was found after it first ended.", "barrier_eV": {"r²SCAN": 2.79, "r²SCAN+rVV10": 2.77, "PBEsol": 2.73, "HSE06": 2.89, "DD-PBE0": 3.05}, "r²SCAN": {"lowest_site": {"film's_bonds_changed": {"broken": {"Si–O": 2}, "made": {"Si–Si": 1}}, "neighbours_Å": "O 1.90, O 1.98, O 2.37, O 2.38, O 2.54, O 2.55", "guest's_Bader_charge_e": 2.15, "cell's_moment_μB": 1.0, "guest's_Hirshfeld_moment_μB": 0.77, "highest_filled_level": {"over_the_film's_valence_edge_eV": 3.36, "share_on_the_guest": 0.67}, "lowest_empty_level": {"over_the_film's_valence_edge_eV": 5.03, "share_on_the_guest": 0.66}, "film's_strain_energy_eV": 9.54, "atoms_within_3.6_Å_of_the_guest_xyz": "O 1.18 1.28 -0.77; O -0.68 -0.39 -1.82; O -0.98 -2.09 0.55; O -0.34 1.54 1.77; O 0.50 -1.05 2.25; O -2.38 0.72 0.54; Si -1.94 1.92 1.60; Si -0.27 -2.49 1.97; Si -2.04 -1.14 -2.26; Si 1.58 2.05 -2.10; Si -1.86 -2.80 -0.71; O 2.17 2.17 1.65; Si 0.98 2.03 2.68"}, "highest_top": {"distance_from_the_lowest_site_Å": 6.0, "film's_bonds_changed_since_then": {"broken": {"Si–O": 1}, "made": {"Si–O": 1}}, "neighbours_Å": "O 1.73, O 2.38, O 2.38, O 2.44, O 2.67", "guest's_Bader_charge_e": 1.9, "cell's_moment_μB": 1.0, "guest's_Hirshfeld_moment_μB": 0.84, "highest_filled_level": {"over_the_film's_valence_edge_eV": 3.04, "share_on_the_guest": 0.72}, "lowest_empty_level": {"over_the_film's_valence_edge_eV": 4.67, "share_on_the_guest": 0.73}, "film's_strain_energy_eV": 9.26, "atoms_within_3.6_Å_of_the_guest_xyz": "O 0.69 0.78 1.38; O -0.37 0.74 -2.23; O 0.70 -2.22 0.50; O -0.33 2.37 -0.44; O -1.94 -1.01 -1.53; Si -0.87 2.30 -1.98; Si -1.40 -0.32 -2.94; O 1.54 -1.05 2.81; Si 1.66 -2.33 1.87; O -2.88 -1.68 0.91; Si 1.03 -3.36 -0.72; Si -0.41 3.48 0.79; O 0.27 -2.94 -2.05"}, "hops": [{"top_eV": 1.2, "top_is": "the highest point of a pull or a band, as no saddle converged", "neighbours_at_the_top_Å": "O 1.86, O 1.96, O 2.30, O 2.52, O 2.68, O 2.82", "next_site_eV": 0.02, "neighbours_there_Å": "O 1.92, O 1.99, O 2.35, O 2.44, O 2.47, O 2.82", "guest_moves_Å": 0.3, "film's_largest_move_Å": 0.6}, {"top_eV": 2.11, "neighbours_at_the_top_Å": "O 1.84, O 2.35, O 2.43, O 2.62, O 2.68", "next_site_eV": 1.7, "neighbours_there_Å": "O 1.76, O 2.39, O 2.40, O 2.47, O 2.63, O 2.85", "guest_moves_Å": 1.6, "film's_largest_move_Å": 2.0}, {"top_eV": 2.31, "top_is": "the highest point of a pull or a band, as no saddle converged", "neighbours_at_the_top_Å": "O 1.77, O 2.33, O 2.33, O 2.50", "next_site_eV": 2.08, "neighbours_there_Å": "O 1.75, O 2.45, O 2.48, O 2.62, O 2.70", "guest_moves_Å": 2.4, "film's_largest_move_Å": 0.4}, {"top_eV": 2.79, "neighbours_at_the_top_Å": "O 1.73, O 2.38, O 2.38, O 2.44, O 2.67", "next_site_eV": 1.89, "neighbours_there_Å": "O 1.74, O 2.37, O 2.38, O 2.42, O 2.85", "guest_moves_Å": 3.3, "film's_largest_move_Å": 6.4, "lesser_sites_passed": 2}, {"top_eV": 2.67, "neighbours_at_the_top_Å": "O 1.72, O 2.37, O 2.46, O 2.90", "next_site_eV": 2.35, "neighbours_there_Å": "O 1.74, O 2.35, O 2.50, O 2.56, O 2.71, O 2.73", "guest_moves_Å": 4.1, "film's_largest_move_Å": 3.3, "lesser_sites_passed": 5}, {"top_eV": 2.7, "neighbours_at_the_top_Å": "O 1.73, O 2.40, O 2.54, O 2.72, O 2.89, O 2.98", "next_site_eV": 2.09, "neighbours_there_Å": "O 1.74, O 2.29, O 2.32, O 2.48, O 2.59", "guest_moves_Å": 4.8, "film's_largest_move_Å": 6.1, "lesser_sites_passed": 3}], "film's_bonds_changed_at_the_end": {"broken": {"Si–O": 1}, "made": {"Si–O": 1}}, "lasting_change_in_the_film_eV": 7.27}}}, "doubts": ["Some of these results are doubtful; see the notes after them."], "notes_on_the_results": {"doubts": ["At the highest top in cell 1, the state in r²SCAN, r²SCAN+rVV10, PBEsol, HSE06 and DD-PBE0 has a moment of about 3 μB, but the structure was found with 1.", "At the highest top in cell 1, the program questions the state or energy in r²SCAN, r²SCAN+rVV10, PBEsol, HSE06 and DD-PBE0 (changed_orbitals).", "At the highest top in cell 1, the program questions the state or energy in DD-PBE0 (unconfirmed_state).", "At the highest top in cell 2, the state in HSE06 and DD-PBE0 has a moment of about 3 μB, but the structure was found with 1.", "At the highest top in cell 2, the program questions the state or energy in HSE06 and DD-PBE0 (unconfirmed_state).", "In cell 3 the guest leaves the film damaged, so a lower way probably exists, which may be a collective one.", "In cell 4 the guest leaves the film damaged, so a lower way probably exists, which may be a collective one."]}, "run_times": ["further relaxations at one charge, in r²SCAN at the searches' cutoff, in our DFT code, 4 runs (109 atoms): 128 to 172 s each on one H100.", "a stretch of the search for hops, in r²SCAN at the searches' cutoff, in our DFT code, 13 runs (109 atoms): 607 to 4,229 s each on one H100.", "searches for saddles and their ends with a learned potential, and not DFT, 12 runs (109 atoms): 261 to 683 s each on one shared H100.", "single points in r²SCAN, with the search for lower states, in our DFT code, 15 runs (108 to 109 atoms): 59 to 1,190 s each on 8 vCPUs (AMD EPYC 9755).", "single points in r²SCAN, then r²SCAN+rVV10, then PBEsol, with the search for lower states, in our DFT code, 10 runs (109 atoms): 147 to 641 s each on 8 vCPUs (AMD EPYC 9755).", "single points in HSE06, then DD-PBE0, with the search for lower states, in our DFT code, 10 runs (109 atoms): 22 to 78 s each on one H100.", "relaxations of the film with the guest taken out, in r²SCAN at the searches' cutoff, in our DFT code, 6 runs (108 atoms): 226 to 806 s each on 4 vCPUs (AMD EPYC 9755).", "saddles from proposed paths, in r²SCAN at the searches' cutoff, in our DFT code, 4 runs (109 atoms): 210 to 488 s each on one H100.", "bands that could complete a lower chain, in r²SCAN at the searches' cutoff, in our DFT code, 3 runs (109 atoms): 59 to 193 s each on one H100."]}